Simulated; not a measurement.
{"formula": "HfCo", "space_group": "Pm-3m", "property": "phonon-limited electrical resistivity", "method": {"name": "An attempt at harmonic phonons and their coupling to each spin's electrons by linear response in PBEsol, without spin–orbit coupling, and then at the Boltzmann equation with the spins held as they came out, whose result our own script scales to the converged plasma energies", "program": "dft"}, "notes": ["Magnons and disorder of the spins are left out. They add to the resistivity and mix the two spins' currents, the more so the nearer the ordering temperature is, which isn't calculated here.", "These numbers are for spins that are held in order, which can itself make directions differ. If the real crystal orders only below 300 K, or not at all, then at 300 K its current isn't polarised, and any disordered moments may scatter more than the phonons do.", "It's in PBEsol since the DFT code's linear response in r²SCAN doesn't take magnets.", "The remaining notes are on the crystal's structure and ground state.", "r²SCAN can give a metal moments that are too large, or that the real one lacks, and can choose the wrong order."], "caution": "Some of these results are doubtful; see the notes after them.", "values": {"resistivity_300K_microohm_cm": null}, "structure": {"cell": {"a": 3.169}, "sites": [["Hf", "1a", 0, 0, 0], ["Co", "1b", 0.5, 0.5, 0.5]], "relaxed_in": "r²SCAN", "starting_structure": "a measured one from the Crystallography Open Database"}, "ground_state": {"method": "r²SCAN", "program": "dft", "energy_above_hull_meV_per_atom": 0, "magnetic_order": "ferromagnetic"}, "notes_on_the_results": {"notes": ["No value is given. PBEsol loses or turns 55% of its moments, so the response would be of another state than the ground state's. Either state may be the real one.", "The run's numbers follow all the same. They may be far off.", "The DFT code relaxed the crystal again in PBEsol, starting from the ground state's magnetic order, where its volume is 5.0% smaller. The moments within its atoms' spheres are 58% below the ground state's, and its net moment is 0.59 μB per formula unit, against the ground state's 0.97. Linear response gave its harmonic phonons and their coupling to each spin's electrons, on a mesh that stands for a supercell 13 Å wide.", "With the spins held as they came out, the Boltzmann equation gives a perfect crystal 26.0 μΩ cm from phonons at 300 K. The mean free path, weighted by the current, is 3.54 nm.", "Carriers, in PBEsol: those of the majority spin have a plasma energy of 4.67 eV and 0.48 states per eV per atom, with λ = 0.70 and λ_tr = 0.76. Those of the minority have a plasma energy of 3.37 eV and 0.77 states per eV per atom, with λ = 0.85 and λ_tr = 1.06. λ_tr counts each collision by how much it turns the current.", "By Ziman's formula, each spin's conductivity goes as its plasma energy squared over λ_tr. If only phonons scatter, and no collision flips a spin, the current's spin polarisation is then +46%.", "By Drude's formula, the resistivity is scaled from the plasma energies on the Fermi surface's mesh to the converged ones. On half as many points along each axis of that mesh, it differs by 3%. For any spin that carries much of the current, the full mesh's density of states is within 3% of the converged one. The phonons' own mesh wasn't refined. At q = (0.5, 0, 0) and q = (0.5, 0.5, 0) in the reciprocal axes of the cell that is given, where a distortion would double the primitive cell, the phonons are merely interpolated, so an instability there could be missed."], "on_the_method": {"known_error": "It leaves out magnons and disorder of the spins, and in our tests it gave 0.24 to 0.79 times the measured resistivities of seven magnets that are ordered at 300 K, and Fe's current a polarisation of 21%, against 77% measured in a film (arXiv:2412.20531). Those runs had passed the checks that this one failed."}}, "run_times": {"this_property": ["PBEsol single point (2 atoms, 7×7×7 k-mesh, spin-polarised): 5 s on 4 vCPUs (AMD EPYC).", "PBEsol relaxation, 2 runs (2 atoms, spin-polarised): 12 s (2,916 k-points, 6 steps) and 25 s (6,750 k-points, 4 steps) on 4 vCPUs (AMD EPYC).", "PBEsol DFPT electron–phonon coupling with its ground state and Boltzmann resistivity (2 atoms, 1,458 k-points, 54-point q-mesh, 21,296-point fine k- and q-mesh, spin-polarised): 5.0 min on 16 vCPUs (AMD EPYC).", "Together these used 83 vCPU-minutes."]}}